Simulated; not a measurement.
{"formula": "NaLa2NpO6", "space_group": "P2_1/c", "property": "Bader charges", "method": {"name": "r²SCAN+U (U = 1 eV on Np), with Bader's analysis of the density", "program": "our DFT code", "known_error": "In our tests on over 100 crystals, our DFT code's and VASP's mean charges of an element differed by 0.01 e in the median, and by about 0.3 e at most, in perchlorates, where our DFT code's match a calculation with all the electrons."}, "notes": ["Sites are numbered by element in the order of the structure's list, and are given only where an element's atoms differ by 0.05 e or more.", "A Bader charge is not an oxidation state: in a salt it's usually smaller, and in an alloy it also counts how the atoms share the space.", "Our own script averages the atoms' charges, and gives any maximum of the density on a bond between two like atoms of a non-metal or metalloid to those atoms.", "The values leave out spin–orbit coupling.", "The remaining notes are on the crystal's structure and ground state.", "The ground state's moments on neptunium are the spins alone, without the orbital moments that spin–orbit coupling brings. The real moments on neptunium, and their order, may be quite different, or they may vanish.", "With spin–orbit coupling a gap in r²SCAN+U is usually too narrow, so it needn't be nearer the real one than the gap without.", "r²SCAN+U can choose the wrong magnetic order, or give one to a crystal that really has none."], "caution": "The crystal's structure or ground state is in some doubt; see the notes after the results.", "structure": {"cell": {"a": 5.841, "b": 6.01, "c": 10.489, "beta": 121.42}, "sites": [["Na", "2a", 0, 0, 0], ["La", "4e", 0.2102, 0.0522, 0.741], ["Np", "2d", 0.5, 0, 0.5], ["O", "4e", 0.1659, 0.1915, 0.4423], ["O", "4e", 0.2007, 0.7251, 0.3976], ["O", "4e", 0.4329, 0.0851, 0.2841]], "relaxed_in": "r²SCAN+U (U = 1 eV on Np)", "starting_structure": "a calculated one from the Alexandria database"}, "values": {"mean_charges_e": {"Na": 0.88, "La": 2.14, "Np": 2.62, "O": -1.3}, "charges_of_unlike_sites_e": {"O1": -1.26, "O2": -1.34, "O3": -1.3}, "mean_basin_volumes_Å3": {"Na": 8.5, "La": 19.5, "Np": 15.0, "O": 15.8}}, "ground_state": {"method": "r²SCAN+U", "program": "our DFT code", "energy_above_hull_meV_per_atom": 63, "magnetic_order": "ferromagnetic", "kind_of_order_is_decided_in_this_method": false}, "notes_on_the_results": {"notes": ["The remaining notes are on the crystal's structure and ground state.", "The magnetic order is undecided, since the lowest states are too close to rank with confidence.", "The gap depends on the order: in r²SCAN+U and on the same k-points, another state, with opposed spins and no net moment, has a gap that is 0.05 eV wider."]}, "run_times": {"this_property": ["Our DFT code, r²SCAN+U single point with Bader charges (20 atoms, 160 k-points, spin-polarised): 75 s on 16 vCPUs (Intel Xeon)."]}}